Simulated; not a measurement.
{"formula": "Sn2VF8", "space_group": "C2/m", "property": "relaxed structure and formation energy", "method": {"name": "r²SCAN+U+rVV10 (U = 1 eV on V)", "program": "dft", "known_error": "On oxides and halides with a U in our tests, it missed measured formation enthalpies by 0.03 eV per atom and volumes by 2% on average; but in 131 F-rich crystals, r²SCAN+rVV10, mostly without a U, made every volume smaller than the measured one, by 6% on average. Its competing phases and elements may have used any of our builds. Put on one zero, their energies agreed within 0.13 meV per atom in nine of ten, but about one magnetic run in fifty ended in another state."}, "notes": ["A learned potential took the relaxation's first steps, and DFT finished it. No distortion of lower symmetry was looked for, except any that an order of spins or orbitals brings, so the crystal may be unstable against one.", "The values with spin–orbit coupling rest on a further run, with no atom moved and the spins started along c. All the others leave it out.", "The hull is built from a list of measured and predicted phases of these elements, in the same method. Most of those were relaxed by a learned potential and then loosely by DFT, which in a few left the potential's cell as it was.", "The energies of the metals with a U, and of O₂, F₂ and Cl₂, each have a shift that is fitted to measured formation enthalpies.", "In our tests on fluorides of Cr and Co, the method favoured the metal's higher valence by about 0.2 eV per metal atom, which bears on the energy above the hull.", "A label such as F1 counts that element's sites, in the structure's order.", "The formation energy is relative to grey Sn, V's fitted energy and F₂'s fitted energy.", "Our list of phases has no other structure of this formula, so none was compared.", "In our tests on five chlorides and bromides, the gap in r²SCAN with a U was up to 1.5 eV too narrow. We have tested no fluoride, whose gap may be several eV too narrow.", "r²SCAN+U+rVV10 can choose the wrong magnetic order, or give one to a crystal that really has none.", "A U can give moments to a compound with one d electron that really has none, as it does the metal SrVO₃, and VO₂, whose ions really pair."], "caution": "Some of these results are doubtful; see the notes after them.", "values": {"formation_energy_eV_per_atom": -2.687, "energy_above_hull_meV_per_atom": 101, "band_gap_eV": 1.47, "gap_is_direct": true, "least_direct_gap_eV": 1.47, "density_g_per_cm3": 4.42, "volume_Å3_per_atom": 15.03, "magnetic_order": "ferromagnetic", "kind_of_order_is_decided_in_this_method": false, "net_moment_μB_per_formula_unit": 1.0, "formation_energy_with_spin_orbit_eV_per_atom": -2.681, "band_gap_with_spin_orbit_eV": 1.46, "dimensions_of_bonding": 2, "is_polar": false, "nearest_neighbours_Å": {"V–F": 1.77, "Sn–F": 2.19}, "neighbours": {"Sn": "5 F at 2.19 to 2.52 Å [1 more F at 2.91 Å]", "V": "6 F (2 at 1.77 and 4 at 1.89 Å) [VF₆ octahedron]", "F1": "1 V at 1.77 Å", "F2": "3 Sn (1 at 2.19, 1 at 2.28 and 1 at 2.52 Å)", "F3": "1 V at 1.89 Å and 1 Sn at 2.29 Å (V–F–Sn 145°)"}, "shortest_distances_of_other_pairs_Å": {"Sn–Sn": 3.63, "Sn–V": 3.99}, "lowest_mixture_of_other_formulas": [{"formula": "Sn3F8", "space_group": "P2_1/c", "share_of_atoms": 0.5, "formation_energy_eV_per_atom": -2.595, "structure_is_from": "the Materials Project"}, {"formula": "VF3", "space_group": "R-3c", "share_of_atoms": 0.364, "formation_energy_eV_per_atom": -3.189}, {"formula": "SnF2", "space_group": "Pbcn", "share_of_atoms": 0.136, "formation_energy_eV_per_atom": -2.426, "structure_is_from": "our own calculations"}], "energy_above_that_mixture_meV_per_atom": 101}, "structure": {"cell": {"a": 10.962, "b": 7.099, "c": 4.525, "beta": 110.1}, "sites": [["Sn", "4i", 0.3556, 0, 0.6488], ["V", "2a", 0, 0, 0], ["F", "4i", 0.1384, 0, 0.8814], ["F", "4i", 0.432, 0, 0.1844], ["F", "8j", 0.0824, 0.1904, 0.2946]], "relaxed_in": "r²SCAN+U+rVV10 (U = 1 eV on V)", "before_relaxation": {"source": "a calculated one from the Alexandria database", "space_group": "C2/m", "cell": {"a": 10.486, "b": 7.403, "c": 4.989, "beta": 108.96}, "sites": [["Sn", "4i", 0.3507, 0, 0.6943], ["V", "2a", 0, 0, 0], ["F", "4i", 0.1161, 0, 0.7965], ["F", "4i", 0.4225, 0, 0.167], ["F", "8j", 0.1094, 0.1839, 0.2407]]}}, "notes_on_the_results": {"notes": ["The lowest orders that were compared lie within 1 meV per magnetic atom of each other, so in this method the crystal would order only below about 10 K, if at all, unless other pairs of spins couple more strongly.", "The crystal's relaxation moved far from the starting structure.", "Through its 5 F, Sn shares edges with 2 Sn, and corners with 2 Sn (Sn–F–Sn 142°) and 2 V. Through its 6 F, V shares corners with 4 Sn.", "The strongest bonds, judged by their lengths, form layers, and the shortest contact between those is Sn–F at 2.91 Å.", "The SnF₂ in the mixture lies 5 meV per atom below a measured form, which is in space group C2/c (COD 1523455).", "The magnetic order is undecided, since the lowest states are too close to rank with confidence.", "The gap depends on the order: in r²SCAN+U+rVV10 and on the same k-points, another state, with opposed spins and no net moment, has a gap that is 0.09 eV wider.", "Occupations of the d shells' natural orbitals, out of 1 for each spin, with U = 1 eV on V: V, majority 0.99, 0.32, 0.25, 0.20 × 2 and minority 0.28, 0.24, 0.17 × 2, 0.11.", "The electrons with a U may settle in several states, and this is the lowest that a search found in this cell.", "The band gap is direct, at the zone-boundary point k = (0, 0, 0.5). Both edges of the gap belong to the majority spin. The conduction bands are as low at the zone-boundary point k = (0.5, 0.5, −0.5), to within 0.01 eV. Here k is in the reciprocal axes of the conventional cell."]}, "run_times": {"relaxation_and_ground_state": ["The learned potential PET-OMat, first guess at the structure, which DFT may not use (11 atoms): 10 s on 4 vCPUs (AMD EPYC).", "r²SCAN+U+rVV10 single point, 8 runs (11 atoms): from 6 s (60 k-points, light settings) to 15 s (60 k-points, spin-polarised) on 4 vCPUs (AMD EPYC), summing to 93 s.", "r²SCAN+U+rVV10 single point, 11 runs (spin-polarised, light settings): from 7 s (11 atoms, 150 k-points) to 19 s (22 atoms, 84 k-points) on 16 vCPUs (AMD EPYC), summing to 2.0 min.", "r²SCAN+U+rVV10 search for the lowest filling of the orbitals, 2 runs (11 atoms, spin-polarised, light settings): 16 s (24 k-points) and 53 s (18 k-points) on 4 vCPUs (AMD EPYC).", "r²SCAN+U+rVV10 relaxation, 6 runs (spin-polarised): from 10 s (11 atoms, 60 k-points, 2 steps) to 38 s (22 atoms, 30 k-points, 13 steps) on 16 vCPUs (AMD EPYC), summing to 2.2 min.", "r²SCAN+U+rVV10 single point with band energies, 2 runs (11 atoms, 252 k-points, spin-polarised): 12 s (bands at 41 k-points) and 15 s (bands at 119 k-points) on 16 vCPUs (AMD EPYC).", "r²SCAN+U+rVV10 single point with band energies (11 atoms, 36 k-points, bands at 14 k-points, spin-polarised): 13 s on 4 vCPUs (AMD EPYC).", "r²SCAN+U+rVV10+SOC single point with band energies (11 atoms, 36 k-points, bands at 14 k-points): 13 s on 16 vCPUs (AMD EPYC).", "Together these used 90 vCPU-minutes."]}}